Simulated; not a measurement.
{"property": "how strain changes a hop's barrier", "host": "monoclinic HfO2", "formula": "HfO2", "defect": "an interstitial Pd", "symbol": "Pd_i", "method": "Plane-wave PAW DFT, in a supercell of 144 sites with one k-point away from Γ, Gaussian smearing of 0.01 eV and no symmetry, at 0 K and without vibrations, dispersion or spin–orbit coupling. The starts are the lowest form and the highest saddle of the lowest path for long-range travel that a search with elastic bands had found in r²SCAN, without strain and with an older build. r²SCAN relaxed the atoms to 0.005 eV/Å without strain, and to 0.01 at each strain of the series. The saddle, to twice those forces, came from a minimum-mode search that tested its curvature and order once but not its ends, and was mostly followed by relaxations across that mode and our own Newton steps along it. HSE06 and PBEsol each moved the atoms again, without strain. Each method has its own lattice and elastic constants, and its cutoff's middle is 570 eV in r²SCAN, 510 eV in HSE06 and 510 eV in PBEsol. Each relaxed cell was searched for lower electronic states. A strained one starts from the unstrained structure and magnetic order, so another form may come lower under strain. Dipoles come from the stress less the perfect supercell's, averaged over the defect's own symmetry.", "known_error": "This kind missed its check against measurements. The main methods missed five measured migration volumes, all small, by 93% of their mean size on average. Only one was in a host with a gap, germanium, where r²SCAN has the right sign but over twice the size. No saddle's anisotropy was checked. A migration volume can depend on the supercell's size, mostly in oxides and Ge. In r²SCAN a larger supercell changed 13 of 77 migration volumes by over 10% and 0.5 Å³, with a median of 19% among those. Ten of them were among the 32 in oxides, and two among the five in Ge.", "definitions": "Strain and stress are positive in tension. The conventional cell's a lies along x and its b in the plane of x and y, and tensors are listed as xx, yy, zz, yz, xz and xy. The elastic dipole is minus the formation energy's slope in the strain, with the atoms' chemical potentials fixed. The relaxation volume is that energy's slope in the pressure, where 1 Å³ is 6.24 meV/GPa. It's the crystal's change of volume at a fixed number of sites. An atom's listed neighbours are only its nearest, and may leave out bonds that are over about a tenth longer. The barrier is the saddle's energy over the lowest form's, which needn't lie beside it, and leaves out the defect's formation. The migration dipole is the saddle's less the mean over the lowest form's orientations, and a positive migration volume means that pressure raises the barrier. Under biaxial strain the crystal is a film on the named plane with a free face, and under uniaxial stress a bar along the named direction with free sides, both by linear elasticity.", "notes": ["This charge needn't be the stable one at a given Fermi level.", "The series changes the barrier by more than the margin at which the search met another path's top. No such rival was strained, so at the larger strains this needn't be the barrier to travel.", "Without strain, one such path runs only within one plane, or any equivalent one, and the search found none as low that spreads further.", "At a biaxial strain of +2% in r²SCAN, the saddle may have changed its form, as an atom moved 0.34 Å."], "host_crystal": {"space_group": "P2_1/c", "a_b_c_Å": {"r²SCAN": [5.113, 5.182, 5.295], "HSE06": [5.127, 5.174, 5.302], "PBEsol": [5.096, 5.177, 5.271]}, "β_in_r²SCAN_degrees": 99.5, "volume_per_atom_Å3": {"r²SCAN": 11.53, "HSE06": 11.56, "PBEsol": 11.43}, "bulk_modulus_GPa": {"r²SCAN": 195, "HSE06": 209, "PBEsol": 185}, "elastic_constants_in_r²SCAN_GPa": {"C11": 346, "C12": 180, "C13": 97, "C15": 48, "C22": 431, "C23": 173, "C25": -9, "C33": 280, "C35": 8, "C44": 96, "C46": -11, "C55": 100, "C66": 142}, "band_gap_eV": {"r²SCAN": 4.59, "HSE06": 5.72, "PBEsol": 3.97}, "gap_under_pressure_meV_per_GPa": {"r²SCAN": 5.4, "HSE06": 0.4, "PBEsol": 9.3}}, "lowest_form": {"charge": 0, "net_spin_μB": 0, "structure_in_r²SCAN": {"point_group_within_0.1_Å": "1", "in_words": "One Pd lies between the sites, with 3 O at 2.08 to 2.18 Å, 4 Hf at 2.57 to 2.81 Å and 1 Hf at 2.98 Å. The host's other largest moves are O by 0.40 Å and O by 0.40 Å.", "nearest_atoms_Å": ["Pd 0.00 0.00 0.00", "O -0.74 1.46 1.29", "O 1.77 -0.95 -0.82", "O -1.31 -1.72 0.30", "Hf -2.40 0.11 0.91", "Hf 1.13 0.56 -2.29", "Hf 0.62 -2.61 0.46", "Hf 0.67 2.70 0.37", "Hf 2.85 0.09 0.84"]}, "Bader_charges_and_volumes_in_r²SCAN": "Pd +0.04 e and 14.7 Å³; the perfect host's Hf +2.73 e and 9.8 Å³; the perfect host's O -1.36 e and 12.4 Å³", "elastic_dipole_eV": {"r²SCAN": [12.7, 15.6, 10.2, -2.7, -1.9, 0.9], "HSE06": [12.3, 15.3, 9.7, -2.7, -1.9, 0.9], "PBEsol": [12.0, 14.6, 10.0, -3.0, -1.8, 0.8]}, "relaxation_volume_Å3": {"r²SCAN": 9.9, "HSE06": 9.1, "PBEsol": 10.1}}, "saddle": {"charge": 0, "net_spin_μB": 0, "structure_in_r²SCAN": {"point_group_within_0.1_Å": "1", "in_words": "One Pd lies between the sites, with 4 O at 2.03 to 2.33 Å, 2 Hf at 2.38 to 2.40 Å and 1 Hf at 2.73 Å. One O has 3 Hf at 2.02 to 2.14 Å, 1 Pd at 2.03 Å and 2 O at 2.31 to 2.36 Å, and lies 0.94 Å from a site of O, which in the perfect crystal has 4 neighbours at a mean 2.20 Å. The host's other largest moves are Hf by 0.36 Å and Hf by 0.32 Å.", "nearest_atoms_Å": ["O 0.95 0.35 -0.03", "Pd -0.95 -0.35 0.03", "Hf 1.91 -1.29 -0.70", "Hf 1.43 0.92 1.90", "O -2.29 0.30 -1.45", "Hf -0.31 1.55 -1.29", "O -2.69 -0.83 1.35", "O 0.75 2.58 0.56", "O -1.70 -2.53 -0.29", "O 2.56 -0.75 1.30", "Hf -0.87 -1.98 1.76", "Hf -3.39 -1.36 -0.68"]}, "Bader_charges_and_volumes_in_r²SCAN": "Pd +0.07 e and 15.7 Å³; O -1.24 e and 9.6 Å³", "elastic_dipole_eV": {"r²SCAN": [25.3, 31.8, 24.7, -10.1, 1.3, 4.1], "HSE06": [25.6, 31.5, 25.0, -10.7, 1.2, 4.5], "PBEsol": [22.9, 30.8, 23.4, -9.8, 1.2, 3.7]}, "relaxation_volume_Å3": {"r²SCAN": 20.6, "HSE06": 19.8, "PBEsol": 20.2}}, "hop": {"largest_moves_between_its_ends": "Pd by (-0.4, 2.0, 2.6) Å", "barrier_eV": {"r²SCAN": 2.52, "HSE06": 2.5, "PBEsol": 2.56}, "migration_dipole_eV": {"r²SCAN": [12.6, 16.2, 14.5, -10.1, 3.2, 4.1], "HSE06": [13.3, 16.1, 15.2, -10.7, 3.1, 4.5], "PBEsol": [10.9, 16.3, 13.5, -9.8, 3.0, 3.7]}, "migration_volume_Å3": {"r²SCAN": 10.8, "HSE06": 10.8, "PBEsol": 10.2}, "slopes_of_the_barrier": {"meV_per_%_of_biaxial_strain": {"(0 0 1)": {"r²SCAN": -140, "HSE06": -144, "PBEsol": -137}}, "meV_per_%_of_strain_under_uniaxial_stress": {"[1 0 0]": {"r²SCAN": -34, "HSE06": -37, "PBEsol": -18}}}, "classical_rates_with_an_assumed_prefactor_of_1e13_per_s": {"at_400_°C": {"log10_of_hops_per_s": {"r²SCAN": -5.9, "HSE06": -5.7, "PBEsol": -6.2}, "factor_at_1_GPa_of_pressure": {"r²SCAN": 0.31, "HSE06": 0.31, "PBEsol": 0.33}, "range_of_the_methods_in_decades": 0.5}, "at_1000_°C": {"log10_of_hops_per_s": {"r²SCAN": 3.0, "HSE06": 3.1, "PBEsol": 2.9}, "factor_at_1_GPa_of_pressure": {"r²SCAN": 0.54, "HSE06": 0.54, "PBEsol": 0.56}, "range_of_the_methods_in_decades": 0.3}}}, "agreement_of_the_methods": "Each of the defect's volumes and slopes has 3 methods. Of the 5 that aren't close to zero, they agree on every sign, and their range is a median 5% of the largest size.", "series_in_r²SCAN": {"hydrostatic_pressure": {"volume_change_%": [-1.5, 0.0, 1.5], "pressure_GPa": [2.81, 0.0, -3.03], "lowest_form": {"change_in_formation_energy_meV": [190, 0, -174], "mean_distance_from_Pd_to_its_3_nearest_O_Å": [2.139, 2.145, 2.153]}, "saddle": {"change_in_formation_energy_meV": [374, 0, -380], "mean_distance_from_Pd_to_its_3_nearest_O_Å": [2.126, 2.122, 2.12]}, "barrier_eV": [2.706, 2.522, 2.316]}, "biaxial_strain_on_(0 0 1)": {"strain_%": [-2.0, -1.0, 0.0, 1.0, 2.0], "stress_GPa": [-8.93, -4.41, 0.0, 4.25, 8.31], "volume_change_per_unit_strain": 1.05, "lowest_form": {"change_in_formation_energy_meV": [402, 195, 0, -189, -376], "mean_distance_from_Pd_to_its_3_nearest_O_Å": [2.137, 2.14, 2.145, 2.152, 2.163]}, "saddle": {"change_in_formation_energy_meV": [590, 315, 0, -349, -755], "mean_distance_from_Pd_to_its_3_nearest_O_Å": [2.12, 2.122, 2.122, 2.121, 2.121]}, "barrier_eV": [2.71, 2.642, 2.522, 2.362, 2.143]}, "uniaxial_stress_along_[1 0 0]": {"strain_%": [-1.0, 0.0, 1.0], "stress_GPa": [-2.36, 0.0, 2.48], "volume_change_per_unit_strain": 0.52, "lowest_form": {"change_in_formation_energy_meV": [68, 0, -64], "mean_distance_from_Pd_to_its_3_nearest_O_Å": [2.138, 2.145, 2.153]}, "saddle": {"change_in_formation_energy_meV": [91, 0, -112], "mean_distance_from_Pd_to_its_3_nearest_O_Å": [2.128, 2.122, 2.113]}, "barrier_eV": [2.545, 2.522, 2.474]}}, "run_times": ["r²SCAN relaxation and search for lower states of the perfect supercell, in the DFT code (144 atoms): 178 s on 16 vCPUs (AMD EPYC).", "r²SCAN relaxation and search for lower states, in the DFT code (145 atoms): 235 s on 16 vCPUs (AMD EPYC).", "r²SCAN relaxations and searches for lower states under strain of the perfect supercell, in the DFT code, 3 runs (144 atoms): 237 to 475 s each on 16 vCPUs (AMD EPYC).", "r²SCAN relaxations and searches for lower states under strain, in the DFT code (145 atoms): 2,383 s on 16 vCPUs (Intel Xeon).", "r²SCAN saddle search and search for lower states, in the DFT code (145 atoms): 586 s on 16 vCPUs (AMD EPYC).", "r²SCAN saddle searches and searches for lower states under strain, in the DFT code (145 atoms): 6,230 s on 16 vCPUs (Intel Xeon).", "HSE06 relaxation and search for lower states of the perfect supercell, in the DFT code (144 atoms): 42 s on one H200.", "HSE06 relaxation and search for lower states, in the DFT code (145 atoms): 42 s on one H200.", "HSE06 saddle search and search for lower states, in the DFT code (145 atoms): 45 s on one H200.", "PBEsol relaxation and search for lower states of the perfect supercell, in the DFT code (144 atoms): 105 s on 8 vCPUs (AMD EPYC).", "PBEsol relaxation and search for lower states, in the DFT code (145 atoms): 168 s on 8 vCPUs (AMD EPYC).", "PBEsol saddle search and search for lower states, in the DFT code (145 atoms): 244 s on 8 vCPUs (AMD EPYC)."]}